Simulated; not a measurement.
{"series": "a molecule that passivates one dangling bond and frees an H atom (at H104, a dangling bond on Ge, backed by three O) in a stack of GeO₂ on Ge(001), by the molecule", "what_changes": "the molecule", "about": "These values are gathered from the members' own records, and the series may have further members that aren't given here. A pair of members is compared in the methods that have both. The methods disagree on it if two put it in opposite orders, each by more than any stated margin, and it's otherwise too close to tell if one is within that margin. Signs are counted likewise. A percentage is null where the mean size is within the margin. Agreement between methods doesn't show that they're right.", "quantities": [{"quantity": "the barrier from the start, in eV", "methods_and_checks": ["Plane-wave PAW DFT, with waves that fade out about a cutoff of 510 eV and end at 561, the one k-point (¼, ¼, ¼) and 0.01 eV of Gaussian smearing. A learned potential proposed each route, and r²SCAN and HSE06 each relaxed its ends and its elastic band, unless a member's note says otherwise. The other hybrids are single points on HSE06's path, and the other functionals on r²SCAN's. Each member has its own lowest route, so the partner atoms can differ, as well as what the series changes. A route has a start and an end. Each is this route's own local minimum, with the reactants or the products side by side, and their lowest form can lie well under it. A site alone was relaxed once from the clean stack's structure, with no search for lower forms. Against 10 measured activation energies of H₂'s reaction with dangling bonds and of the H's loss, with zero-point terms, HSE06 was 0.35 eV off on average (16% of their size). That missed our marks, but beat predicting no change between like cases. The others' mean misses were: HISS 0.36 eV (17%), r²SCAN 0.39 eV (18%). At the Si and Ge of a channel, its barriers counted from H₂ in the gas were on average 0.33 eV too low (21%), and its energies to free an H atom 0.48 eV too high (18%). Some of the measured barriers count from H₂ dissolved in the oxide, which could move that first error by 0.1 eV (6%) either way. Those are all in Si, SiGe, SiC or SiO₂, and no other material's, passivant's or step's energy was checked."], "members": [{"member": "HCl", "note": "In HSE06 and r²SCAN the H that is given off ends bonded to Ge14, and not as a free atom. In HSE06 and r²SCAN the program warned that an end may lie above its minimum, which would make the barrier from it too low. In HSE06 the path passes a well of at least 0.72 eV, so it is more than one step, and only one of its tops was climbed. In HSE06 the path dips at least 0.26 eV under its start on that side of the top, so the barrier from that dip is higher. In r²SCAN the path passes a well of at least 0.87 eV, so it is more than one step, and only one of its tops was climbed. In r²SCAN the path dips at least 0.29 eV under its start on that side of the top, so the barrier from that dip is higher.", "HSE06": 1.38, "HISS": 1.42, "LC-ωPBE": 1.49, "r²SCAN": 1.32, "r²SCAN+rVV10": 1.3, "RPBE": 1.64}, {"member": "HF", "note": "In HSE06 the band stopped short, with forces of up to 0.10 eV/Å on it and 0.01 on its top.", "HSE06": 1.87, "HISS": 1.9, "LC-ωPBE": 1.86, "r²SCAN": 1.67, "r²SCAN+rVV10": 1.67, "RPBE": 1.91}, {"member": "H₂", "HSE06": 1.21, "HISS": 1.11, "LC-ωPBE": 1.12, "r²SCAN": 1.21, "r²SCAN+rVV10": 1.19, "RPBE": 1.56}, {"member": "H₂O", "note": "In HSE06 and r²SCAN the H that is given off ends bonded to Ge5, and not as a free atom. In r²SCAN another route's start, with the reactants placed otherwise, lies 0.19 eV under this one's, so the barrier from there is that much higher.", "HSE06": 1.69, "HISS": 1.74, "LC-ωPBE": 1.69, "r²SCAN": 1.64, "r²SCAN+rVV10": 1.64, "RPBE": 1.7}], "agreement": {"margin": 0.05, "all methods": {"on_each_member's_sign": {"agree": 4, "disagree": 0}, "on_each_pair's_order": {"agree": 5, "disagree": 0, "too_close_to_tell": 1}}, "HISS against HSE06": {"on_each_member's_sign": {"agree": 4, "disagree": 0}, "on_each_pair's_order": {"agree": 6, "disagree": 0}, "mean_difference": 0.005, "mean_absolute_difference_as_percent_of_the_mean_size": 3.6, "mean_absolute_difference_in_changes_between_members_as_percent_of_their_mean_size": 20.1}, "LC-ωPBE against HSE06": {"on_each_member's_sign": {"agree": 4, "disagree": 0}, "on_each_pair's_order": {"agree": 6, "disagree": 0}, "mean_difference": 0.0025, "mean_absolute_difference_as_percent_of_the_mean_size": 3.4, "mean_absolute_difference_in_changes_between_members_as_percent_of_their_mean_size": 26.6}, "r²SCAN against HSE06": {"on_each_member's_sign": {"agree": 4, "disagree": 0}, "on_each_pair's_order": {"agree": 5, "disagree": 0, "too_close_to_tell": 1}, "mean_difference": -0.0775, "mean_absolute_difference_as_percent_of_the_mean_size": 5.0, "mean_absolute_difference_in_changes_between_members_as_percent_of_their_mean_size": 26.6}, "r²SCAN+rVV10 against HSE06": {"on_each_member's_sign": {"agree": 4, "disagree": 0}, "on_each_pair's_order": {"agree": 5, "disagree": 0, "too_close_to_tell": 1}, "mean_difference": -0.0875, "mean_absolute_difference_as_percent_of_the_mean_size": 5.7, "mean_absolute_difference_in_changes_between_members_as_percent_of_their_mean_size": 24.9}, "RPBE against HSE06": {"on_each_member's_sign": {"agree": 4, "disagree": 0}, "on_each_pair's_order": {"agree": 6, "disagree": 0}, "mean_difference": 0.165, "mean_absolute_difference_as_percent_of_the_mean_size": 10.7, "mean_absolute_difference_in_changes_between_members_as_percent_of_their_mean_size": 54.1}}}, {"quantity": "the top's height over the separated reactants, with the site neutral, any molecule in the gas and any carrier at the band edge of Ge, in eV", "methods_and_checks": ["Plane-wave PAW DFT, with waves that fade out about a cutoff of 510 eV and end at 561, the one k-point (¼, ¼, ¼) and 0.01 eV of Gaussian smearing. A learned potential proposed each route, and r²SCAN and HSE06 each relaxed its ends and its elastic band, unless a member's note says otherwise. The other hybrids are single points on HSE06's path, and the other functionals on r²SCAN's. Each member has its own lowest route, so the partner atoms can differ, as well as what the series changes. A route has a start and an end. Each is this route's own local minimum, with the reactants or the products side by side, and their lowest form can lie well under it. A site alone was relaxed once from the clean stack's structure, with no search for lower forms. Against 10 measured activation energies of H₂'s reaction with dangling bonds and of the H's loss, with zero-point terms, HSE06 was 0.35 eV off on average (16% of their size). That missed our marks, but beat predicting no change between like cases. The others' mean misses were: HISS 0.36 eV (17%), r²SCAN 0.39 eV (18%). At the Si and Ge of a channel, its barriers counted from H₂ in the gas were on average 0.33 eV too low (21%), and its energies to free an H atom 0.48 eV too high (18%). Some of the measured barriers count from H₂ dissolved in the oxide, which could move that first error by 0.1 eV (6%) either way. Those are all in Si, SiGe, SiC or SiO₂, and no other material's, passivant's or step's energy was checked."], "members": [{"member": "HCl", "note": "In HSE06 and r²SCAN the H that is given off ends bonded to Ge14, and not as a free atom. In HSE06 and r²SCAN the program warned that an end may lie above its minimum, which would make the barrier from it too low. In HSE06 the path passes a well of at least 0.72 eV, so it is more than one step, and only one of its tops was climbed. In HSE06 the path dips at least 0.26 eV under its start on that side of the top, so the barrier from that dip is higher. In r²SCAN the path passes a well of at least 0.87 eV, so it is more than one step, and only one of its tops was climbed. In r²SCAN the path dips at least 0.29 eV under its start on that side of the top, so the barrier from that dip is higher.", "HSE06": 1.38, "HISS": 1.34, "LC-ωPBE": 1.46, "r²SCAN": 1.1, "r²SCAN+rVV10": 0.81, "RPBE": 2.03}, {"member": "HF", "note": "In HSE06 the band stopped short, with forces of up to 0.10 eV/Å on it and 0.01 on its top.", "HSE06": 1.52, "HISS": 1.5, "LC-ωPBE": 1.47, "r²SCAN": 1.09, "r²SCAN+rVV10": 0.94, "RPBE": 1.96}, {"member": "H₂", "HSE06": 1.2, "HISS": 1.08, "LC-ωPBE": 1.12, "r²SCAN": 1.16, "r²SCAN+rVV10": 1.06, "RPBE": 1.64}, {"member": "H₂O", "note": "In HSE06 and r²SCAN the H that is given off ends bonded to Ge5, and not as a free atom. In r²SCAN another route's start, with the reactants placed otherwise, lies 0.19 eV under this one's, so the barrier from there is that much higher.", "HSE06": 1.59, "HISS": 1.58, "LC-ωPBE": 1.58, "r²SCAN": 1.29, "r²SCAN+rVV10": 1.07, "RPBE": 2.11}, {"member": "NH₃", "note": "In HSE06 and r²SCAN the step between the relaxed ends differs from its name, as Ge103–N194 is bonded at both ends. In HSE06 and r²SCAN the program warned that an end may lie above its minimum, which would make the barrier from it too low. In HSE06 and r²SCAN the end lies under 0.03 eV below the top, and so is hardly a minimum. In HSE06 the path dips at least 0.12 eV under its start on that side of the top, so the barrier from that dip is higher. In r²SCAN another route's start, with the reactants placed otherwise, lies 0.15 eV under this one's, so the barrier from there is that much higher. In r²SCAN another route's end, with the products placed otherwise, lies 1.15 eV under this one's, so the barrier from there is that much higher.", "HSE06": 1.48, "HISS": 1.32, "LC-ωPBE": 1.29, "r²SCAN": 1.18, "r²SCAN+rVV10": 0.91, "RPBE": 2.27}], "agreement": {"margin": 0.05, "all methods": {"on_each_member's_sign": {"agree": 5, "disagree": 0}, "on_each_pair's_order": {"agree": 2, "disagree": 7, "too_close_to_tell": 1}}, "HISS against HSE06": {"on_each_member's_sign": {"agree": 5, "disagree": 0}, "on_each_pair's_order": {"agree": 8, "disagree": 0, "too_close_to_tell": 2}, "mean_difference": -0.07, "mean_absolute_difference_as_percent_of_the_mean_size": 4.9, "mean_absolute_difference_in_changes_between_members_as_percent_of_their_mean_size": 43.5}, "LC-ωPBE against HSE06": {"on_each_member's_sign": {"agree": 5, "disagree": 0}, "on_each_pair's_order": {"agree": 7, "disagree": 1, "too_close_to_tell": 2}, "mean_difference": -0.05, "mean_absolute_difference_as_percent_of_the_mean_size": 5.7, "mean_absolute_difference_in_changes_between_members_as_percent_of_their_mean_size": 66.3}, "r²SCAN against HSE06": {"on_each_member's_sign": {"agree": 5, "disagree": 0}, "on_each_pair's_order": {"agree": 5, "disagree": 2, "too_close_to_tell": 3}, "mean_difference": -0.27, "mean_absolute_difference_as_percent_of_the_mean_size": 18.8, "mean_absolute_difference_in_changes_between_members_as_percent_of_their_mean_size": 87.0}, "r²SCAN+rVV10 against HSE06": {"on_each_member's_sign": {"agree": 5, "disagree": 0}, "on_each_pair's_order": {"agree": 5, "disagree": 3, "too_close_to_tell": 2}, "mean_difference": -0.476, "mean_absolute_difference_as_percent_of_the_mean_size": 33.2, "mean_absolute_difference_in_changes_between_members_as_percent_of_their_mean_size": 101.1}, "RPBE against HSE06": {"on_each_member's_sign": {"agree": 5, "disagree": 0}, "on_each_pair's_order": {"agree": 7, "disagree": 2, "too_close_to_tell": 1}, "mean_difference": 0.568, "mean_absolute_difference_as_percent_of_the_mean_size": 39.6, "mean_absolute_difference_in_changes_between_members_as_percent_of_their_mean_size": 98.9}}}, {"quantity": "the reaction energy between the separated reactants and products, in eV", "methods_and_checks": ["Plane-wave PAW DFT, with waves that fade out about a cutoff of 510 eV and end at 561, the one k-point (¼, ¼, ¼) and 0.01 eV of Gaussian smearing. A learned potential proposed each route, and r²SCAN and HSE06 each relaxed its ends and its elastic band, unless a member's note says otherwise. The other hybrids are single points on HSE06's path, and the other functionals on r²SCAN's. Each member has its own lowest route, so the partner atoms can differ, as well as what the series changes. A route has a start and an end. Each is this route's own local minimum, with the reactants or the products side by side, and their lowest form can lie well under it. A site alone was relaxed once from the clean stack's structure, with no search for lower forms. Against 10 measured activation energies of H₂'s reaction with dangling bonds and of the H's loss, with zero-point terms, HSE06 was 0.35 eV off on average (16% of their size). That missed our marks, but beat predicting no change between like cases. The others' mean misses were: HISS 0.36 eV (17%), r²SCAN 0.39 eV (18%). At the Si and Ge of a channel, its barriers counted from H₂ in the gas were on average 0.33 eV too low (21%), and its energies to free an H atom 0.48 eV too high (18%). Some of the measured barriers count from H₂ dissolved in the oxide, which could move that first error by 0.1 eV (6%) either way. Those are all in Si, SiGe, SiC or SiO₂, and no other material's, passivant's or step's energy was checked."], "members": [{"member": "HCl", "note": "In HSE06 and r²SCAN the H that is given off ends bonded to Ge14, and not as a free atom. In HSE06 and r²SCAN the program warned that an end may lie above its minimum, which would make the barrier from it too low. In HSE06 the path passes a well of at least 0.72 eV, so it is more than one step, and only one of its tops was climbed. In HSE06 the path dips at least 0.26 eV under its start on that side of the top, so the barrier from that dip is higher. In r²SCAN the path passes a well of at least 0.87 eV, so it is more than one step, and only one of its tops was climbed. In r²SCAN the path dips at least 0.29 eV under its start on that side of the top, so the barrier from that dip is higher.", "HSE06": 1.19, "HISS": 0.95, "LC-ωPBE": 0.91, "r²SCAN": 1.12, "r²SCAN+rVV10": 0.89, "RPBE": 1.98}, {"member": "HF", "note": "In HSE06 the band stopped short, with forces of up to 0.10 eV/Å on it and 0.01 on its top.", "HSE06": 0.81, "HISS": 0.6, "LC-ωPBE": 0.58, "r²SCAN": 0.78, "r²SCAN+rVV10": 0.69, "RPBE": 1.3}, {"member": "H₂", "HSE06": 0.98, "HISS": 0.83, "LC-ωPBE": 0.84, "r²SCAN": 1.14, "r²SCAN+rVV10": 1.11, "RPBE": 1.36}], "agreement": {"margin": 0.05, "all methods": {"on_each_member's_sign": {"agree": 3, "disagree": 0}, "on_each_pair's_order": {"agree": 2, "disagree": 1}}, "HISS against HSE06": {"on_each_member's_sign": {"agree": 3, "disagree": 0}, "on_each_pair's_order": {"agree": 3, "disagree": 0}, "mean_difference": -0.2, "mean_absolute_difference_as_percent_of_the_mean_size": 20.1, "mean_absolute_difference_in_changes_between_members_as_percent_of_their_mean_size": 23.7}, "LC-ωPBE against HSE06": {"on_each_member's_sign": {"agree": 3, "disagree": 0}, "on_each_pair's_order": {"agree": 3, "disagree": 0}, "mean_difference": -0.217, "mean_absolute_difference_as_percent_of_the_mean_size": 21.8, "mean_absolute_difference_in_changes_between_members_as_percent_of_their_mean_size": 36.8}, "r²SCAN against HSE06": {"on_each_member's_sign": {"agree": 3, "disagree": 0}, "on_each_pair's_order": {"agree": 2, "disagree": 0, "too_close_to_tell": 1}, "mean_difference": 0.02, "mean_absolute_difference_as_percent_of_the_mean_size": 8.7, "mean_absolute_difference_in_changes_between_members_as_percent_of_their_mean_size": 60.5}, "r²SCAN+rVV10 against HSE06": {"on_each_member's_sign": {"agree": 3, "disagree": 0}, "on_each_pair's_order": {"agree": 2, "disagree": 1}, "mean_difference": -0.0967, "mean_absolute_difference_as_percent_of_the_mean_size": 18.5, "mean_absolute_difference_in_changes_between_members_as_percent_of_their_mean_size": 113.2}, "RPBE against HSE06": {"on_each_member's_sign": {"agree": 3, "disagree": 0}, "on_each_pair's_order": {"agree": 3, "disagree": 0}, "mean_difference": 0.553, "mean_absolute_difference_as_percent_of_the_mean_size": 55.7, "mean_absolute_difference_in_changes_between_members_as_percent_of_their_mean_size": 107.9}}}, {"quantity": "the reverse barrier, in eV", "methods_and_checks": ["Plane-wave PAW DFT, with waves that fade out about a cutoff of 510 eV and end at 561, the one k-point (¼, ¼, ¼) and 0.01 eV of Gaussian smearing. A learned potential proposed each route, and r²SCAN and HSE06 each relaxed its ends and its elastic band, unless a member's note says otherwise. The other hybrids are single points on HSE06's path, and the other functionals on r²SCAN's. Each member has its own lowest route, so the partner atoms can differ, as well as what the series changes. A route has a start and an end. Each is this route's own local minimum, with the reactants or the products side by side, and their lowest form can lie well under it. A site alone was relaxed once from the clean stack's structure, with no search for lower forms. Against 10 measured activation energies of H₂'s reaction with dangling bonds and of the H's loss, with zero-point terms, HSE06 was 0.35 eV off on average (16% of their size). That missed our marks, but beat predicting no change between like cases. The others' mean misses were: HISS 0.36 eV (17%), r²SCAN 0.39 eV (18%). At the Si and Ge of a channel, its barriers counted from H₂ in the gas were on average 0.33 eV too low (21%), and its energies to free an H atom 0.48 eV too high (18%). Some of the measured barriers count from H₂ dissolved in the oxide, which could move that first error by 0.1 eV (6%) either way. Those are all in Si, SiGe, SiC or SiO₂, and no other material's, passivant's or step's energy was checked."], "members": [{"member": "HF", "note": "In HSE06 the band stopped short, with forces of up to 0.10 eV/Å on it and 0.01 on its top.", "HSE06": 0.64, "HISS": 0.83, "LC-ωPBE": 0.82, "r²SCAN": 0.38, "r²SCAN+rVV10": 0.38, "RPBE": 0.47}, {"member": "H₂", "HSE06": 0.21, "HISS": 0.25, "LC-ωPBE": 0.26, "r²SCAN": 0.12, "r²SCAN+rVV10": 0.12, "RPBE": 0.18}, {"member": "H₂O", "note": "In HSE06 and r²SCAN the H that is given off ends bonded to Ge5, and not as a free atom. In r²SCAN another route's start, with the reactants placed otherwise, lies 0.19 eV under this one's, so the barrier from there is that much higher.", "HSE06": 1.61, "HISS": 1.73, "LC-ωPBE": 1.62, "r²SCAN": 1.56, "r²SCAN+rVV10": 1.56, "RPBE": 1.56}, {"member": "NH₃", "note": "In HSE06 and r²SCAN the step between the relaxed ends differs from its name, as Ge103–N194 is bonded at both ends. In HSE06 and r²SCAN the program warned that an end may lie above its minimum, which would make the barrier from it too low. In HSE06 and r²SCAN the end lies under 0.03 eV below the top, and so is hardly a minimum. In HSE06 the path dips at least 0.12 eV under its start on that side of the top, so the barrier from that dip is higher. In r²SCAN another route's start, with the reactants placed otherwise, lies 0.15 eV under this one's, so the barrier from there is that much higher. In r²SCAN another route's end, with the products placed otherwise, lies 1.15 eV under this one's, so the barrier from there is that much higher.", "HSE06": 0.01, "HISS": 0.04, "LC-ωPBE": 0.04, "r²SCAN": 0.0, "r²SCAN+rVV10": 0.0, "RPBE": 0.0}], "agreement": {"margin": 0.05, "all methods": {"on_each_member's_sign": {"agree": 3, "disagree": 0, "too_close_to_tell": 1}, "on_each_pair's_order": {"agree": 6, "disagree": 0}}, "HISS against HSE06": {"on_each_member's_sign": {"agree": 3, "disagree": 0, "too_close_to_tell": 1}, "on_each_pair's_order": {"agree": 6, "disagree": 0}, "mean_difference": 0.095, "mean_absolute_difference_as_percent_of_the_mean_size": 15.4, "mean_absolute_difference_in_changes_between_members_as_percent_of_their_mean_size": 10.7}, "LC-ωPBE against HSE06": {"on_each_member's_sign": {"agree": 3, "disagree": 0, "too_close_to_tell": 1}, "on_each_pair's_order": {"agree": 6, "disagree": 0}, "mean_difference": 0.0675, "mean_absolute_difference_as_percent_of_the_mean_size": 10.9, "mean_absolute_difference_in_changes_between_members_as_percent_of_their_mean_size": 10.1}, "r²SCAN against HSE06": {"on_each_member's_sign": {"agree": 3, "disagree": 0, "too_close_to_tell": 1}, "on_each_pair's_order": {"agree": 6, "disagree": 0}, "mean_difference": -0.103, "mean_absolute_difference_as_percent_of_the_mean_size": 16.6, "mean_absolute_difference_in_changes_between_members_as_percent_of_their_mean_size": 15.1}, "r²SCAN+rVV10 against HSE06": {"on_each_member's_sign": {"agree": 3, "disagree": 0, "too_close_to_tell": 1}, "on_each_pair's_order": {"agree": 6, "disagree": 0}, "mean_difference": -0.103, "mean_absolute_difference_as_percent_of_the_mean_size": 16.6, "mean_absolute_difference_in_changes_between_members_as_percent_of_their_mean_size": 15.1}, "RPBE against HSE06": {"on_each_member's_sign": {"agree": 3, "disagree": 0, "too_close_to_tell": 1}, "on_each_pair's_order": {"agree": 6, "disagree": 0}, "mean_difference": -0.065, "mean_absolute_difference_as_percent_of_the_mean_size": 10.5, "mean_absolute_difference_in_changes_between_members_as_percent_of_their_mean_size": 9.6}}}, {"quantity": "the reaction energy, in eV", "methods_and_checks": ["Plane-wave PAW DFT, with waves that fade out about a cutoff of 510 eV and end at 561, the one k-point (¼, ¼, ¼) and 0.01 eV of Gaussian smearing. A learned potential proposed each route, and r²SCAN and HSE06 each relaxed its ends and its elastic band, unless a member's note says otherwise. The other hybrids are single points on HSE06's path, and the other functionals on r²SCAN's. Each member has its own lowest route, so the partner atoms can differ, as well as what the series changes. A route has a start and an end. Each is this route's own local minimum, with the reactants or the products side by side, and their lowest form can lie well under it. A site alone was relaxed once from the clean stack's structure, with no search for lower forms. Against 10 measured activation energies of H₂'s reaction with dangling bonds and of the H's loss, with zero-point terms, HSE06 was 0.35 eV off on average (16% of their size). That missed our marks, but beat predicting no change between like cases. The others' mean misses were: HISS 0.36 eV (17%), r²SCAN 0.39 eV (18%). At the Si and Ge of a channel, its barriers counted from H₂ in the gas were on average 0.33 eV too low (21%), and its energies to free an H atom 0.48 eV too high (18%). Some of the measured barriers count from H₂ dissolved in the oxide, which could move that first error by 0.1 eV (6%) either way. Those are all in Si, SiGe, SiC or SiO₂, and no other material's, passivant's or step's energy was checked."], "members": [{"member": "HF", "note": "In HSE06 the band stopped short, with forces of up to 0.10 eV/Å on it and 0.01 on its top.", "HSE06": 1.23, "HISS": 1.07, "LC-ωPBE": 1.04, "r²SCAN": 1.29, "r²SCAN+rVV10": 1.29, "RPBE": 1.44}, {"member": "H₂", "HSE06": 1.0, "HISS": 0.86, "LC-ωPBE": 0.86, "r²SCAN": 1.09, "r²SCAN+rVV10": 1.07, "RPBE": 1.37}, {"member": "H₂O", "note": "In HSE06 and r²SCAN the H that is given off ends bonded to Ge5, and not as a free atom. In r²SCAN another route's start, with the reactants placed otherwise, lies 0.19 eV under this one's, so the barrier from there is that much higher.", "HSE06": 0.08, "HISS": 0.01, "LC-ωPBE": 0.07, "r²SCAN": 0.07, "r²SCAN+rVV10": 0.08, "RPBE": 0.14}], "agreement": {"margin": 0.05, "all methods": {"on_each_member's_sign": {"agree": 2, "disagree": 0, "too_close_to_tell": 1}, "on_each_pair's_order": {"agree": 3, "disagree": 0}}, "HISS against HSE06": {"on_each_member's_sign": {"agree": 2, "disagree": 0, "too_close_to_tell": 1}, "on_each_pair's_order": {"agree": 3, "disagree": 0}, "mean_difference": -0.123, "mean_absolute_difference_as_percent_of_the_mean_size": 16.0, "mean_absolute_difference_in_changes_between_members_as_percent_of_their_mean_size": 7.8}, "LC-ωPBE against HSE06": {"on_each_member's_sign": {"agree": 3, "disagree": 0}, "on_each_pair's_order": {"agree": 3, "disagree": 0}, "mean_difference": -0.113, "mean_absolute_difference_as_percent_of_the_mean_size": 14.7, "mean_absolute_difference_in_changes_between_members_as_percent_of_their_mean_size": 15.7}, "r²SCAN against HSE06": {"on_each_member's_sign": {"agree": 3, "disagree": 0}, "on_each_pair's_order": {"agree": 3, "disagree": 0}, "mean_difference": 0.0467, "mean_absolute_difference_as_percent_of_the_mean_size": 6.9, "mean_absolute_difference_in_changes_between_members_as_percent_of_their_mean_size": 8.7}, "r²SCAN+rVV10 against HSE06": {"on_each_member's_sign": {"agree": 3, "disagree": 0}, "on_each_pair's_order": {"agree": 3, "disagree": 0}, "mean_difference": 0.0433, "mean_absolute_difference_as_percent_of_the_mean_size": 5.6, "mean_absolute_difference_in_changes_between_members_as_percent_of_their_mean_size": 6.1}, "RPBE against HSE06": {"on_each_member's_sign": {"agree": 3, "disagree": 0}, "on_each_pair's_order": {"agree": 3, "disagree": 0}, "mean_difference": 0.213, "mean_absolute_difference_as_percent_of_the_mean_size": 27.7, "mean_absolute_difference_in_changes_between_members_as_percent_of_their_mean_size": 27.0}}}]}